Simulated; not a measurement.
{"formula": "Ba2Au2Al", "space_group": "C2/m", "property": "electric field gradients and quadrupole couplings", "method": {"name": "r²SCAN", "program": "dft", "known_error": "These runs use's own PAW data, which differ from the ground state's."}, "notes": ["The gradients are for atoms at rest. Vzz is the tensor's principal value of largest size. A coupling is the size of eQVzz/h, for the isotope's tabulated quadrupole moment Q (Stone, IAEA, INDC(NDS)-0833, 2021). A site's number counts its element's sites in the structure's order.", "Spin–orbit coupling is left out, which can move the gradients at and beside Au. In our tests it moved some heavy elements' by next to nothing, and Bi's in Bi₂Se₃ by over half."], "caution": "Some of these results are doubtful; see the notes after them.", "structure": {"cell": {"a": 13.081, "b": 4.56, "c": 11.855, "beta": 120.17}, "sites": [["Ba", "4i", 0.0094, 0, 0.1626], ["Ba", "4i", 0.1756, 0, 0.6062], ["Au", "4i", 0.3238, 0, 0.9297], ["Au", "4i", 0.4935, 0, 0.3605], ["Al", "4i", 0.2792, 0, 0.124]], "relaxed_in": "r²SCAN", "starting_structure": "a calculated one from the Alexandria database"}, "values": {"sites": {"Ba1": {"Vzz_1e21_V_per_m2": 8.74, "asymmetry": 0.26, "isotope": "137Ba", "quadrupole_coupling_size_MHz": 49.9, "highest_NQR_line_MHz": 25.2}, "Ba2": {"Vzz_1e21_V_per_m2": 8.04, "asymmetry": 0.74, "isotope": "137Ba", "quadrupole_coupling_size_MHz": 45.9, "highest_NQR_line_MHz": 24.9}, "Au1": {"Vzz_1e21_V_per_m2": 23.8, "asymmetry": 1.0, "isotope": "197Au", "quadrupole_coupling_size_MHz": 315, "highest_NQR_line_MHz": 182}, "Au2": {"Vzz_1e21_V_per_m2": -32.1, "asymmetry": 0.57, "Vzz_axis": "towards a neighbouring Al", "isotope": "197Au", "quadrupole_coupling_size_MHz": 425, "highest_NQR_line_MHz": 224}, "Al": {"Vzz_1e21_V_per_m2": 1.16, "asymmetry": 0.21, "isotope": "27Al", "quadrupole_coupling_size_MHz": 4.13, "highest_NQR_line_MHz": 1.23}}}, "ground_state": {"method": "r²SCAN", "program": "dft", "energy_above_hull_meV_per_atom": 68, "magnetic_order": "none"}, "notes_on_the_results": {"notes": ["By Löwdin's projections in the DFT code, Au1's d orbitals hold 9.63 electrons, and dxy + dx²−y² − (dxz + dyz)/2 − dz² is −0.04, with z along the axis of Vzz; Au2's d orbitals hold 9.69 electrons, and dxy + dx²−y² − (dxz + dyz)/2 − dz² is +0.02, with z along the axis of Vzz. These counts move charge from anions to cations, so they compare only between sites with like neighbours, and to about 0.03 electron. A positive imbalance makes Vzz more positive, but uneven p orbitals, which aren't counted, often outweigh it.", "The gradient at Au1 and Au2 is less sure than the known error says. Those of linear gold(I) were 11 to 38% too small, and those of square-planar gold(III) up to 1.9 mm/s off, most of all where the measured one is near zero.", "At Ba1, Ba2 and Al, a coarser mesh of k-points may change the gradient by up to a quarter, or by 0.04 × 10²¹ V/m² where it is small.", "Where the asymmetry is near 1, Vzz's sign and axis say little."]}, "run_times": {"this_property": ["r²SCAN single point with electric field gradients (10 atoms, 1,512 k-points): 2.9 min on 16 vCPUs (Intel Xeon).", "r²SCAN single point with electric field gradients on a coarser k-mesh as a check (10 atoms, 675 k-points): 90 s on 4 vCPUs (Intel Xeon).", "r²SCAN single point (10 atoms, 384 k-points): 25 s on 16 vCPUs (Intel Xeon).", "Together these used 59 vCPU-minutes."]}}